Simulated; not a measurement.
{"guest": "F", "face": "Al₃Ti(110)", "about": "F on the face and between the atoms under it. That bears on whether it gathers at the face of a growing film of Al3Ti, or is buried in it. The face was cut from the crystal with a = 3.83, c = 8.61 Å, with Al outermost.", "coverage": "4 F atoms in the cell, or 5.7 on each nm². One goes under the face while the others stay on their sites.", "method": "Plane-wave PAW DFT in VASP 6.6.1, with its usual datasets at 450 eV. rev-vdW-DF2 made the structures, from the proposals of the learned potential PET-MAD. RPBE, BEEF-vdW and r²SCAN+rVV10 are single points on those, with all lengths scaled to each one's own lattice. The face is an ideal one, in a small cell with no other defect, and energies are electronic unless they say otherwise. The slab is Al42Ti12, 10.8 Å thick with its lowest 18 atoms held, in a cell of 0.70 nm² by 24.3 Å. Its k-mesh is 3×3 for structures and 4×4 shifted for energies, which are extrapolated from a Gaussian smearing of 0.2 eV, and have a dipole correction. The slab's runs have no spin, and each state was tested for a magnet from one start in rev-vdW-DF2. Against rev-vdW-DF2's, lengths are +1.0% in RPBE, +0.1% in BEEF-vdW, -0.4% in r²SCAN+rVV10. A depth is measured from the surface that a ball of radius 4 Å traces as it rolls over the film's nuclei. An atom is on the face where that is negative, shallow down to 2.15 Å, and deep from there to 5 Å.", "search": "PET-MAD relaxed 64 layers on the lone atom's sites, and DFT 3 of them. The layer is the lowest whose atoms all stay apart and on the face. The atom that goes under is PET-MAD's most weakly bound, among those whose removal moves no other by over 0.9 Å, if there are any. PET-MAD relaxed 480 starts of that atom, on the face and under it, and found 89 minima that leave the other atoms on their sites. DFT relaxed the lowest few of each zone, and also started in up to three shallow holes where PET-MAD has no minimum. A zone's state is the lowest that ended there. Any structure in which whole planes of the film had slid was set aside, even if lower, since these values are for the unfaulted film. PET-MAD then tried 96 bands between near minima, and 48 pushes of the atom. A top is the highest saddle that DFT converged on the lowest route that was found between two states, and was followed down on both sides. A route may begin at any site on the face whose depth is less than −0.8 Å, since moves along the face are taken to be easier. A lower state or route may exist, and a hop this near the face needn't have the bulk's barrier. Last, as a test, each buried state with a film atom over 0.6 Å off its clean site was shaken at random, by about 0.08 Å an atom, and relaxed again. One such shake can miss an unstable state.", "known_errors": ["Our check against measurements, mostly quoted ones, had only lone atoms in pure metals, with no halogen and only two on a lattice site. It added the interstitials' zero-point energies. For the deepest H's energy against the enthalpy of solution in the bulk, in 14 cases (H), rev-vdW-DF2 was off by a mean 0.11 eV (24% of their mean size), and by 21% in the changes between them, which met our mark. The first figure is 42% in RPBE, 52% in BEEF-vdW and 23% in r²SCAN+rVV10. For the face's state against the deepest, beside the enthalpy of segregation, in 15 cases (C, S, Si and H), rev-vdW-DF2 was off by a mean 0.29 eV (23% of their mean size), and by 56% in the changes between them, which missed our mark. The first figure is 25% in RPBE, 25% in BEEF-vdW and 30% in r²SCAN+rVV10. Those on a lattice site were off by 0.70 eV (50%) and 0.75 eV (79%), against measurements that we had marked beforehand as weak.", "For the barriers against measured ones, most of which are of diffusion in the bulk and were set beside the inner hop's, in 15 cases (C, H, N and O), rev-vdW-DF2 was off by a mean 0.24 eV (18% of their mean size), and by 34% in the changes between them, which missed our mark. The first figure is 17% in RPBE, 19% in BEEF-vdW and 19% in r²SCAN+rVV10.", "In random samples, the differences between a case's states and tops moved by a mean 0.01 eV (1% of their mean size) and at most 0.10 eV, in 174 cases, with two more k-points each way in rev-vdW-DF2. Lone atoms' formation energies then moved by a mean 0.01 eV (1% of their mean size) and at most 0.14 eV, in 171 cases. The Bader charges' grid wasn't tested.", "Our DFT code, a second code with its own datasets, differed on the energies between states and tops by a mean 0.02 eV (1% of their mean size) and at most 0.14 eV, in 122 cases, and in r²SCAN+rVV10 by a mean 0.02 eV (1% of their mean size) and at most 0.15 eV, in 122 cases. It didn't repeat the formation energies.", "On lattice sites, a larger slab moved those differences in rev-vdW-DF2 by a mean 0.11 eV (13% of their mean size) and at most 0.53 eV, in 18 cases, and the formation energies by a mean 0.09 eV (5% of their mean size) and at most 0.59 eV, in 20 cases.", "Between the atoms, a larger slab moved those differences in rev-vdW-DF2 by a mean 0.08 eV (4% of their mean size) and at most 0.37 eV, in 9 cases, and the formation energies by a mean 0.05 eV (4% of their mean size) and at most 0.20 eV, in 9 cases.", "With three times the starts, on the same potential, 1 of 119 states and 1 of 15 tops were new or over 0.05 eV lower."], "states": {"on the face": {"mean_formation_energy_eV": {"from": "HF less ½ H2, in the gas", "rev-vdW-DF2": -1.6, "RPBE": -1.29, "BEEF-vdW": -1.57, "r²SCAN+rVV10": -1.7, "range": "0.41 eV, 27% of their mean size", "signs": "agree"}, "in_rev-vdW-DF2": {"depth_Å": -1.06, "height_over_the_clean_face's_outermost_atoms_Å": 0.45, "nearest_neighbours_Å": {"Al": [1.85], "Ti": [2.07]}, "nearest_other_guest_Å": 2.41, "bader_charge_e": -0.88, "largest_move_of_a_film_atom_Å": 0.65, "strain_energy_of_the_film_without_its_guests_on_the_structures_mesh_eV": 1.07, "wavenumbers_cm-1": "193 277 392", "it_and_its_neighbours_Å": "F 0.00 0.00 0.45; Al 1.30 -1.31 0.49; Ti -1.15 0.26 -1.26; F 2.33 -0.21 1.57; F -2.18 2.23 1.23; F -0.06 -2.22 1.39"}}, "shallow": {"energy_over_that_on_the_face_eV": {"rev-vdW-DF2": 1.69, "RPBE": 1.77, "BEEF-vdW": 1.8, "r²SCAN+rVV10": 1.81, "range": "0.12 eV, 7% of their mean size", "signs": "agree"}, "in_rev-vdW-DF2": {"depth_Å": 1.4, "height_over_the_clean_face's_outermost_atoms_Å": -1.75, "nearest_neighbours_Å": {"Al": [1.89], "Ti": [2.21, 2.26]}, "nearest_other_guest_Å": 4.61, "bader_charge_e": -0.96, "largest_move_of_a_film_atom_Å": 1.22, "strain_energy_of_the_film_without_its_guests_on_the_structures_mesh_eV": 1.29, "wavenumbers_cm-1": "158 193 349", "it_and_its_neighbours_Å": "F 0.00 0.00 -1.75; Al -0.27 -0.19 0.11; Ti -0.19 -0.16 -3.95; Ti 1.98 1.00 -1.33; F -3.78 0.64 1.38; F 1.08 3.22 1.36; F 3.26 -1.08 1.35"}}, "deep": {"energy_over_that_on_the_face_eV": {"rev-vdW-DF2": 2.41, "RPBE": 2.5, "BEEF-vdW": 2.55, "r²SCAN+rVV10": 2.7, "range": "0.29 eV, 11% of their mean size", "signs": "agree"}, "in_rev-vdW-DF2": {"depth_Å": 3.18, "height_over_the_clean_face's_outermost_atoms_Å": -3.63, "nearest_neighbours_Å": {"Al": [1.93, 1.97], "Ti": [2.12]}, "nearest_other_guest_Å": 5.14, "bader_charge_e": -1.05, "largest_move_of_a_film_atom_Å": 1.35, "strain_energy_of_the_film_without_its_guests_on_the_structures_mesh_eV": 2.05, "wavenumbers_cm-1": "152 257 305", "it_and_its_neighbours_Å": "F 0.00 0.00 -3.63; Al 0.20 0.56 -5.47; Al 0.25 0.64 -1.78; Ti 0.01 -2.08 -4.05; F 1.53 1.30 1.68; F 0.97 -3.74 1.42; F -0.70 -0.42 1.44"}}}, "barriers": {"rates": "By transition-state theory for one atom, at kT/h over the highest in free energy of the top and the two states, with no tunnelling or count of equivalent paths. Only that atom vibrates, harmonically and as in rev-vdW-DF2, with modes under 50 cm⁻¹ raised to that. At a top it has the two modes across its own motion.", "°C": [200, 300, 400], "from the face to the shallow state": {"route": "One of PET-MAD's proposed saddles became, in DFT, a single hop between the buried state and the face.", "inward": {"barrier_eV": {"rev-vdW-DF2": 2.22, "RPBE": 2.28, "BEEF-vdW": 2.34, "r²SCAN+rVV10": 2.43, "range": "0.21 eV, 9% of their mean size"}, "rev-vdW-DF2_zero_point_change_to_the_top_eV": -0.02, "rev-vdW-DF2_prefactor_at_300_°C_per_s": "8.9e+12", "log10_rate_constant_per_s": {"rev-vdW-DF2": [-10.5, -6.4, -3.5], "RPBE": [-11.1, -6.9, -3.9], "BEEF-vdW": [-11.8, -7.4, -4.4], "r²SCAN+rVV10": [-12.7, -8.2, -5.1], "range": [2.2, 1.8, 1.6]}}, "outward": {"barrier_eV": {"rev-vdW-DF2": 0.53, "RPBE": 0.51, "BEEF-vdW": 0.53, "r²SCAN+rVV10": 0.62, "range": "0.11 eV, 20% of their mean size"}, "rev-vdW-DF2_zero_point_change_to_the_top_eV": -0.01, "rev-vdW-DF2_prefactor_at_300_°C_per_s": "5.4e+12", "log10_rate_constant_per_s": {"rev-vdW-DF2": [7.2, 8.2, 8.9], "RPBE": [7.4, 8.4, 9.0], "BEEF-vdW": [7.1, 8.1, 8.8], "r²SCAN+rVV10": [6.2, 7.4, 8.2], "range": [1.2, 1.0, 0.8]}}, "top_in_rev-vdW-DF2": {"depth_Å": 0.5, "height_over_the_clean_face's_outermost_atoms_Å": -0.83, "nearest_neighbours_Å": {"Al": [1.83], "Ti": [1.97]}, "nearest_other_guest_Å": 3.8, "bader_charge_e": -0.94, "largest_move_of_a_film_atom_Å": 1.76, "strain_energy_of_the_film_without_its_guests_on_the_structures_mesh_eV": 2.53, "wavenumbers_cm-1": "110 446", "it_and_its_neighbours_Å": "F 0.00 0.00 -0.83; Al 0.99 0.60 0.59; Ti -1.69 -0.88 -1.34; F -2.79 1.24 1.44; F 2.04 3.95 1.34; F 4.32 -0.53 1.31"}, "minima_on_its_two_sides_in_rev-vdW-DF2": {"outer": {"is": "with one of the film's atoms moved by over 1.5 Å", "depth_Å": -1.15, "eV_against_the_top_on_the_structures_mesh": -2.22}, "inner": {"is": "shallow", "depth_Å": 1.39, "eV_against_the_top_on_the_structures_mesh": -0.52}}}, "from the shallow state to the deep state": {"route": "PET-MAD's route has 5 saddles, of which DFT tried the highest 4. DFT tried the tops of 3 routes.", "methods_in_which_the_top_lies_under_a_state_so_that_the_barrier_is_only_the_rise": ["r²SCAN+rVV10"], "inward": {"no_single_barrier_or_rate": "In rev-vdW-DF2 on the structures' mesh, the route passes a minimum 1.70 eV under this state, at a depth of -1.2 Å, from which it has to climb 2.51 eV. That minimum would hold the atom, and the top's height wouldn't give the time that this way takes.", "top_over_this_state_eV": {"rev-vdW-DF2": 0.83, "RPBE": 0.79, "BEEF-vdW": 0.81, "r²SCAN+rVV10": 0.82, "range": "0.04 eV, 5% of their mean size"}}, "outward": {"no_single_barrier_or_rate": "In rev-vdW-DF2 on the structures' mesh, the route passes a minimum 2.40 eV under this state, at a depth of -1.2 Å, from which it has to climb 2.22 eV. That minimum would hold the atom, and the top's height wouldn't give the time that this way takes.", "top_over_this_state_eV": {"rev-vdW-DF2": 0.11, "RPBE": 0.06, "BEEF-vdW": 0.06, "r²SCAN+rVV10": -0.07, "range": "0.18 eV, of values near zero"}}, "top_in_rev-vdW-DF2": {"depth_Å": 2.15, "height_over_the_clean_face's_outermost_atoms_Å": -2.53, "nearest_neighbours_Å": {"Al": [1.81, 1.82]}, "nearest_other_guest_Å": 4.05, "bader_charge_e": -1.06, "largest_move_of_a_film_atom_Å": 0.45, "strain_energy_of_the_film_without_its_guests_on_the_structures_mesh_eV": 1.53, "wavenumbers_cm-1": "196 511", "it_and_its_neighbours_Å": "F 0.00 0.00 -2.53; Al -1.49 -1.01 -2.64; Al 1.70 0.65 -2.59; F 0.04 0.09 1.52; F -4.36 2.54 1.35; F -2.28 -1.52 1.36"}, "minima_on_its_two_sides_in_rev-vdW-DF2": {"outer": {"is": "shallow", "depth_Å": 1.77, "eV_against_the_top_on_the_structures_mesh": -0.1}, "inner": {"is": "deep", "depth_Å": 2.24, "eV_against_the_top_on_the_structures_mesh": -0.07}}}}, "doubts": ["Some of these results are doubtful; see the notes after them."], "notes_on_the_results": {"doubts": ["The top before the shallow state may be too high, as another route couldn't be settled in DFT. The search hadn't ended after 170 DFT calculations."]}, "run_times": ["rev-vdW-DF2 single points on a crystal at several volumes in VASP (4 atoms): 546 s on 16 vCPUs (AMD EPYC).", "RPBE single points on a crystal at several volumes in VASP (4 atoms): 60 s on 16 vCPUs (AMD EPYC).", "BEEF-vdW single points on a crystal at several volumes in VASP (4 atoms): 553 s on 16 vCPUs (AMD EPYC).", "r²SCAN+rVV10 single points on a crystal at several volumes in VASP (4 atoms): 242 s on 16 vCPUs (AMD EPYC).", "a search with the learned potential PET-MAD, 9 runs (54 to 58 atoms): 14 to 1,830 s each on 16 vCPUs (AMD EPYC, Intel Xeon).", "rev-vdW-DF2 relaxation of a slab in VASP, with the learned potential PET-MAD choosing the steps, 25 runs (54 to 58 atoms): 281 to 3,155 s each on 16 vCPUs (AMD EPYC, Intel Xeon).", "rev-vdW-DF2 single point on a slab in VASP, with Bader's charges by critic2, 12 runs (54 to 58 atoms): 466 to 1,756 s each on 16 vCPUs (AMD EPYC, Intel Xeon).", "RPBE, BEEF-vdW and r²SCAN+rVV10 single points on a slab in VASP, 7 runs (54 to 58 atoms): 1,718 to 2,897 s each on 16 vCPUs (AMD EPYC, Intel Xeon).", "rev-vdW-DF2 test for spin in VASP (54 atoms): 953 s on 16 vCPUs (AMD EPYC).", "rev-vdW-DF2 test for spin, force constants of a guest, and single point without it in VASP, 7 runs (58 atoms): 1,178 to 2,817 s each on 16 vCPUs (AMD EPYC, Intel Xeon).", "rev-vdW-DF2 search for a saddle in VASP, with the learned potential PET-MAD choosing the steps, 15 runs (58 atoms): 616 to 3,108 s each on 16 vCPUs (AMD EPYC, Intel Xeon).", "rev-vdW-DF2 relaxations from a saddle's two sides in VASP, with the learned potential PET-MAD choosing the steps, 5 runs (58 atoms): 2,104 to 4,855 s each on 16 vCPUs (AMD EPYC).", "rev-vdW-DF2 band between two minima in VASP, with the learned potential PET-MAD choosing the steps, 4 runs (58 atoms): 1,043 to 16,836 s each on 32 vCPUs (AMD EPYC, Intel Xeon).", "rev-vdW-DF2 relaxation of a molecule, and its single points in four functionals, in VASP, 2 runs (2 atoms): 132 to 278 s each on 16 vCPUs (AMD EPYC, Intel Xeon)."]}